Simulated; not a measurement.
{"formula": "TbCrO3", "space_group": "Pnma", "property": "orbital make-up of the electronic states", "method": {"name": "r²SCAN+U (U = 1 eV on Cr), with Löwdin's projections of the states", "program": "our DFT code", "known_error": "In our tests on eleven compounds of Cr to Ni, VASP's U, which acts on other orbitals than our DFT code's, gave the d states 1 to 9 points more of the valence edge, in one made the lowest empty state another band's, and moved the d states' centre up by up to 0.4 eV and the anion's p down by up to 0.6 in the five where those were compared, while another choice of orbitals often changes a share by 10 to 60% of itself."}, "notes": ["Our DFT code projects the states on free atoms' orbitals, made orthogonal by Löwdin's method, and our own script averages over energy, so counts and shares are approximate.", "A shell's centre is the mean energy of the middle 80% of its filled states, over all its element's atoms, and its marks are the means around their 10% and 90% points. Its count includes its share of the bonds, so a formally empty shell has one too.", "What a shell has below the lowest energy that is counted, as in the 2s bands of N, O and F, is left out, so its count can be short.", "Energies are from the valence-band top, and states are counted down to −12 eV. A shell may have gaps between its marks, so its centre is a mean and needn't be a level. Weight in a distant band can pull a mark far out, and the centre too.", "The U lowers the filled states of the shell that it acts on and raises the empty ones, so these figures depend on its size.", "The shares of the highest filled and the lowest empty state are means over any states that are degenerate with them. Those within 0.3 eV can differ, since a flatter band nearby can outweigh that state.", "The rest of the states lies in shells that aren't named, such as most elements' outer s, or in no orbital, as between the atoms. Most metals' empty p shells aren't projected on, so their neighbours' counts and shares take in part of that weight.", "The d shell of Tb is wide enough to take in part of the neighbours' states, so its weight in the filled states can be too high.", "The remaining notes are on the crystal's structure and ground state.", "Tb is calculated as trivalent, with its 4f electrons held in the core, so their moment and levels are left out. Its PAW file is pslibrary's, regenerated with an added f projector that was set by agreement with VASP.", "Tb's filled 4f level can really lie above the anions' bands, and narrow the gap greatly.", "In our tests on oxides, the gap in r²SCAN with a U missed measured ones by 0.5 eV on average, and was about as often too wide as too narrow.", "r²SCAN+U can choose the wrong magnetic order, or give one to a crystal that really has none."], "structure": {"cell": {"a": 5.535, "b": 7.563, "c": 5.259}, "sites": [["Tb", "4c", 0.0659, 0.25, 0.4825], ["Cr", "4a", 0, 0, 0], ["O", "4c", 0.4669, 0.25, 0.6031], ["O", "8d", 0.1996, 0.553, 0.6953]], "relaxed_in": "r²SCAN+U (U = 1 eV on Cr)", "starting_structure": "a calculated one from the Materials Project"}, "values": {"filled_shells": {"Tb 5d": {"electrons_per_atom": 1.2, "centre_eV": -3.8, "lower_mark_eV": -5.4, "upper_mark_eV": -1.7}, "Cr 3d": {"electrons_per_atom": 4.1, "centre_eV": -2.3, "lower_mark_eV": -5.0, "upper_mark_eV": -0.2}, "O 2p": {"electrons_per_atom": 5.0, "centre_eV": -3.28, "lower_mark_eV": -5.2, "upper_mark_eV": -1.4}}, "shares_within_0.3_eV_of_the_valence_band_top_percent": {"Cr 3d": 57, "O 2p": 38, "Tb 5d": 2, "the rest": 3}, "shares_within_0.3_eV_of_the_conduction_band_bottom_percent": {"Cr 3d": 81, "O 2p": 7, "Tb 5d": 2, "the rest": 9}, "shares_of_the_highest_filled_state_percent": {"Cr 3d": 55, "O 2p": 41, "Tb 5d": 2, "the rest": 2}, "shares_of_the_lowest_empty_state_percent": {"Cr 3d": 82, "Tb 5d": 5, "O 2p": 5, "the rest": 8}}, "ground_state": {"method": "r²SCAN+U", "program": "our DFT code", "energy_above_hull_meV_per_atom": 0, "magnetic_order_without_4f_moments": "antiferromagnetic"}, "run_times": {"this_property": ["Our DFT code, r²SCAN+U single point with density of states (20 atoms, 100 k-points, 880-point k-mesh for the density of states, spin-polarised): 97 s on 16 vCPUs (AMD EPYC)."]}}